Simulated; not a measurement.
{"fragment": "NH", "formula": "HN", "face": "ZrSi₂(021)", "about": "Part of a network of reactions for the thermal atomic layer deposition of ZrSi2 on itself. The slab was cut from the crystal at rev-vdW-DF2's lattice (a = 3.698, b = 14.789, c = 3.674 Å), and is 8.9 Å thick, with its lowest 56% of atoms held and Si outermost. In rev-vdW-DF2 it had the lowest surface energy, by only 2.8%, of 36 endings of 9 low-index faces that aren't polar, each in its smallest cell, at chemical potentials midway between those of the film's equilibria with its two neighbouring solids. In rev-vdW-DF2's tests of this slab with Cl, CO and an adatom, a finer k-mesh than the energies' moved an energy of adsorption by up to 0.02 eV (1.3%), a wider cell (where the site was the same) by 0.03 eV (2.3%), and more held layers by 0.10 eV (7.1%), where the percentages are of those energies' mean size. By rev-vdW-DF2's static energies this ending would take up more Si even at the film's Si-poor limit, so a lone fragment here binds to a face that would probably be partly covered.", "method": "Plane-wave PAW DFT. rev-vdW-DF2 made the structures and vibrations, from starts that learned potentials proposed, and r²SCAN+rVV10, optB88-vdW and RPBE are single points on those structures. optB88-vdW is close kin to rev-vdW-DF2, so their agreement shows little, and RPBE has no dispersion, so it binds large fragments too weakly. A star marks what is adsorbed. Each fragment is alone in its cell on a clean face, where a film that grows is crowded and rough. Energies are electronic, with no zero-point energy unless they say so. The slab is Zr18Si36, with its lowest 30 atoms held, in a cell of 0.92 nm² by 25 Å, with a dipole correction. Its k-mesh is 2×2 shifted for structures and 3×3 for energies, which are extrapolated from a Gaussian smearing of 0.2 eV. Each energy had a search for lower electronic states. rev-vdW-DF2's also tested for a magnet, and the other methods have spin only where it found one. Free molecules and solids were relaxed in rev-vdW-DF2 too, in cells and meshes of their own, and each method has one cutoff for them and the slab. Atoms count as bonded within 1.22 times the sum of their covalent radii plus 0.1 Å, and hollows of different stacking aren't told apart. Wavenumbers are with the slab held still, so by the reduced mass the stretch of a bond to one of its atoms is too low, by up to about half where that atom is much the lighter.", "search": "The learned potential PET-MAD relaxed 32 starts, which were made by docking it at random sites. It then tried 16 changes to the lowest. Another learned potential relaxed 48 more starts. DFT relaxed 2 of the proposed structures.", "known_errors": ["Against 9 binding energies of H, O and small molecules on Ru, Rh and Ir, derived from measurements, the mean absolute error was 0.33 eV (29% of the mean size) in rev-vdW-DF2, 0.49 (43%) in r²SCAN+rVV10, 0.33 (29%) in optB88-vdW and 0.29 (25%) in RPBE. In rev-vdW-DF2, all of them were too strong. RPBE's error is mostly that of NH₃ and two alkanes, which it binds too weakly or not at all. In rev-vdW-DF2, 7 differences between them of over 0.2 eV (0.61 on average) were 25% off, and 100% had the right sign. So rev-vdW-DF2 missed our pass mark (0.2 eV and 25%, with differences under 50% off and 85% right in sign). Trends between faces are barely tested. No measured case had a halogen, a precursor or a large ligand, or was on Mo or a compound.", "A random 75 early fragments were searched again, about three times as hard and from another seed. In rev-vdW-DF2 that found a state over 0.1 eV lower (3% of a mean formation energy) in 6 of them, by at most 0.8 eV. The larger ones among them had had about 50 to 65 starts on PET-MAD, where later ones have 112."], "formation_energy_eV": {"reaction": "NH3(g) → NH* + H2(g)", "rev-vdW-DF2": -1.02, "r²SCAN+rVV10": -0.97, "optB88-vdW": -1.09, "RPBE": -0.49, "range": "0.60 eV, 67% of their mean size (0.12 eV without RPBE)", "signs": "agree"}, "in_rev-vdW-DF2": {"bonded": "N to 1 Si and 2 Zr", "bonds_to_the_slab_Å": {"N1–Si(s)": [1.77], "N1–Zr(s)": [2.29, 2.29]}, "own_bonds_Å": {"N1–H2": 1.02}, "bader_charge_e": -1.33, "bader_charges_e": {"N1": -1.71, "H2": 0.38}, "work_function_eV": {"clean": 4.95, "with_it": 4.65}, "d_band_centre_of_the_bonded_atoms_when_clean_eV": 1.31, "largest_move_of_a_slab_atom_Å": 0.27, "wavenumbers_cm-1": "339 366 602 643 804 3415", "poses_and_their_eV_above_it_on_the_structures_mesh": [["N to 1 Si and 2 Zr", 0.0], ["N to 1 Si and 1 Zr", 0.43]], "structure_Å": "N1 0.00 0.00 0.40; H2 0.31 -0.21 1.36; Zr(s) 1.26 1.28 -1.01; Zr(s) -0.71 -1.65 -1.01; Si(s) -1.45 0.97 0.10"}, "run_times": ["a search for a fragment's poses with the learned potential PET-MAD (56 atoms): 45 s on 16 vCPUs (Intel Xeon).", "relaxations with a learned potential, and not DFT (56 atoms): 6 s on one shared H100.", "rev-vdW-DF2 relaxation of a slab, 3 runs (54 to 56 atoms): 18 to 53 s each on 16 vCPUs (AMD EPYC, Intel Xeon).", "rev-vdW-DF2 single point on a slab, with a search for lower electronic states, 3 runs (54 to 56 atoms): 11 to 266 s each on 16 vCPUs (AMD EPYC, Intel Xeon).", "r²SCAN+rVV10 single point on a slab, with a search for lower electronic states, 2 runs (54 to 56 atoms): 69 to 105 s each on 16 vCPUs (AMD EPYC, Intel Xeon).", "optB88-vdW single point on a slab, with a search for lower electronic states, 2 runs (54 to 56 atoms): 17 to 50 s each on 16 vCPUs (AMD EPYC, Intel Xeon).", "RPBE single point on a slab, with a search for lower electronic states, 2 runs (54 to 56 atoms): 14 to 16 s each on 16 vCPUs (AMD EPYC).", "rev-vdW-DF2 force constants of an adsorbate by finite differences in the DFT code (56 atoms): 110 s on 16 vCPUs (Intel Xeon)."]}